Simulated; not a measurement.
{"formula": "Sr11Re4O24", "space_group": "I4_1/a", "property": "orbital make-up of the electronic states", "method": {"name": "r²SCAN, with Löwdin's projections of the states", "program": "our DFT code", "known_error": "In our tests on 61 crystals, our DFT code and VASP agreed within 0.05 eV on a centre and 1 point on a share nine times in ten, but another choice of orbitals often changes a share by 10 to 60% of itself, and typically moves a centre by 0.1 eV, or by 0.3 for an early metal's d and 0.7 for a metal's p."}, "notes": ["Our DFT code projects the states on free atoms' orbitals, made orthogonal by Löwdin's method, and our own script averages over energy, so counts and shares are approximate.", "A shell's centre is the mean energy of the middle 80% of its filled states, over all its element's atoms, and its marks are the means around their 10% and 90% points. Its count includes its share of the bonds, so a formally empty shell has one too.", "What a shell has below the lowest energy that is counted, as in the 2s bands of N, O and F, is left out, so its count can be short.", "Energies are from the valence-band top, and states are counted down to −12 eV. A shell may have gaps between its marks, so its centre is a mean and needn't be a level. Weight in a distant band can pull a mark far out, and the centre too.", "The shares of the highest filled and the lowest empty state are means over any states that are degenerate with them. Those within 0.3 eV can differ, since a flatter band nearby can outweigh that state.", "The rest of the states lies in shells that aren't named, such as most elements' outer s, or in no orbital, as between the atoms. Most metals' empty p shells aren't projected on, so their neighbours' counts and shares take in part of that weight.", "The empty d shell of Sr is projected on for the shares, and not for the counts.", "The d shell of Sr is wide enough to take in part of the neighbours' states, so its weight in the filled states can be too high.", "These states are calculated without spin–orbit coupling, which would split Re 5d.", "The remaining notes are on the crystal's structure and ground state.", "The magnetic orders were compared without spin–orbit coupling, which is strong on Re, and can change which is lowest.", "r²SCAN can choose the wrong magnetic order, or give one to a crystal that really has none."], "caution": "The crystal's structure or ground state is in some doubt; see the notes after the results.", "structure": {"origin_choice": 2, "cell": {"a": 11.651, "c": 16.222}, "sites": [["Sr", "4a", 0, 0.25, 0.125], ["Sr", "8e", 0, 0.25, 0.3638], ["Sr", "16f", 0.0234, 0.0372, 0.7167], ["Sr", "16f", 0.2036, 0.0144, 0.1384], ["Re", "8c", 0, 0, 0], ["Re", "8d", 0, 0, 0.5], ["O", "16f", 0.0123, 0.4713, 0.118], ["O", "16f", 0.079, 0.4233, 0.5844], ["O", "16f", 0.0941, 0.1274, 0.4774], ["O", "16f", 0.1048, 0.4397, 0.4234], ["O", "16f", 0.1109, 0.1144, 0.9948], ["O", "16f", 0.122, 0.3856, 0.9789]], "relaxed_in": "r²SCAN", "starting_structure": "a calculated one from the Materials Project"}, "values": {"filled_shells": {"Re 5d": {"electrons_per_atom": 3.9, "centre_eV": -6.75, "lower_mark_eV": -7.3, "upper_mark_eV": -4.0}, "O 2p": {"electrons_per_atom": 5.0, "centre_eV": -4.2, "lower_mark_eV": -6.9, "upper_mark_eV": -2.7}}, "shares_within_0.3_eV_of_the_valence_band_top_percent": {"Re 5d": 53, "O 2p": 37, "Sr 4d": 6, "the rest": 3}, "shares_within_0.3_eV_of_the_conduction_band_bottom_percent": {"Re 5d": 56, "O 2p": 28, "Sr 4d": 11, "the rest": 4}, "shares_of_the_highest_filled_state_percent": {"Re 5d": 52, "O 2p": 41, "Sr 4d": 5, "the rest": 3}, "shares_of_the_lowest_empty_state_percent": {"Re 5d": 58, "O 2p": 25, "Sr 4d": 13, "the rest": 4}, "other_spins_edge_below_the_valence_band_top_eV": 2.34, "other_spins_edge_above_the_conduction_band_bottom_eV": 0.08, "top_and_bottom_have_opposite_spins": false}, "ground_state": {"method": "r²SCAN", "program": "our DFT code", "energy_above_hull_meV_per_atom": 0, "magnetic_order": "ferromagnetic", "kind_of_order_is_decided_in_this_method": false}, "notes_on_the_results": {"notes": ["The remaining notes are on the crystal's structure and ground state.", "The magnetic order is undecided, since the lowest states are too close to rank with confidence.", "The ground state's band edges weren't searched for again with spin–orbit coupling, so its gap with that may be too wide.", "Without a U, the gap in r²SCAN of a compound with moments on an open d shell can be several times too narrow."]}, "run_times": {"this_property": ["Our DFT code, r²SCAN single point with density of states, 2 runs (78 atoms, 5×5×5 k-mesh, 7×7×7 k-mesh for the density of states, spin-polarised): 28 to 30 min each on 16 vCPUs (Intel Xeon).", "Of these, the runs added for the analysis of the shells (methods run: r²SCAN) used 7.4 vCPU-hours.", "Of these, the runs added for the analysis of the band edges (methods run: r²SCAN) used 8.1 vCPU-hours.", "A calculation may also rest on runs that weren't added for it."]}}